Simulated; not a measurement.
{"formula": "Sc3Ir2Pd", "space_group": "P4/mmm", "property": "Bader charges", "method": {"name": "r²SCAN, with Bader's analysis of the density", "program": "our DFT code", "known_error": "In our tests on over 100 crystals, our DFT code's and VASP's mean charges of an element differed by 0.01 e in the median, and by about 0.3 e at most, in perchlorates, where our DFT code's match a calculation with all the electrons."}, "notes": ["A Bader charge is not an oxidation state: in a salt it's usually smaller, and in an alloy it also counts how the atoms share the space.", "Our own script averages the atoms' charges, and gives any maximum of the density on a bond between two like atoms of a non-metal or metalloid to those atoms.", "Electrons between the atoms, as in an electride, count as an atom's unless the density has a maximum there.", "The values leave out spin–orbit coupling."], "values": {"mean_charges_e": {"Sc": 1.62, "Ir": -1.75, "Pd": -1.36}, "mean_basin_volumes_Å3": {"Sc": 9.9, "Ir": 24.4, "Pd": 23.4}}, "structure": {"cell": {"a": 3.162, "c": 10.203}, "sites": [["Sc", "1a", 0, 0, 0], ["Sc", "2g", 0, 0, 0.3254], ["Ir", "2h", 0.5, 0.5, 0.1655], ["Pd", "1d", 0.5, 0.5, 0.5]], "relaxed_in": "r²SCAN", "starting_structure": "a calculated one from the Alexandria database"}, "ground_state": {"method": "r²SCAN", "program": "our DFT code", "energy_above_hull_meV_per_atom": 7, "magnetic_order": "none"}, "run_times": {"this_property": ["Our DFT code, r²SCAN single point with Bader charges (6 atoms, 864 k-points): 15 s on 4 vCPUs (AMD EPYC)."]}}